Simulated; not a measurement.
{"property": "adsorption energy", "adsorbate": "SiMeCl3", "adsorbate_name": "trichloro(methyl)silane", "adsorbate_formula": "CH3Cl3Si", "surface": "bare Ru(0001)", "series": ["Adsorption of the methylchlorosilanes on bare Ru(0001), changing the number of Cl", "Adsorption of SiMeCl3 on the close-packed faces of bare metals, changing the metal", "Adsorption of SiMeCl3 on the metals, nitrides and oxides that meet in selective deposition, changing the surface", "Adsorption of SiMeCl3 on Ru(0001), changing how the surface is ended"], "definition": "The energy of the slab with one adsorbate, less those of the relaxed clean slab and the free adsorbate, so that a negative one means binding. It has no zero-point, thermal or spin–orbit term.", "method": "Plane-wave PAW DFT, with a dipole correction and Gaussian smearing of 0.2 eV, extrapolated to none. r²SCAN+rVV10 relaxed the slabs at a cutoff of 570 eV with a shifted 2×2 mesh, and their energies are single points with a shifted 3×3 mesh. rev-vdW-DF2 and vdW-DF2 each relaxed the lowest structure and its references again, with no search of its own (so a looser form may be lower in it) and with the slab scaled to its own lattice, at 510 eV (570 for vdW-DF2). The free adsorbate is in a box, at Γ with 0.01 eV of smearing. The DFT code's cutoffs are the middle of a smooth edge, and its single points have its search for lower electronic states. The slab's runs have no spin.", "slab": "The slab was cut from the bulk crystal, with 4 atomic layers. The lowest 2 are held at the bulk's places. Its cell has 64 Ru, and one adsorbate on one side, which is 0.99 per nm².", "search": "The learned potential PET-MAD with D3 and another learned potential proposed poses from 240 starts and 48 further moves. DFT took a few steps in 11 trials, and went on to relax 5. The search was for the whole molecule, and didn't look for its reactions, whose products may lie much lower. Starts were put in contact, so a barrier may lie between the gas and a structure here.", "known_errors": "Against 16 measured energies of NH₃ and small organic molecules on Cu, Ag, Au and Pt, r²SCAN+rVV10 failed our check. It missed them by 0.22 eV on average (31% of their mean), always binding too strongly, and changes between like cases by 0.22 eV (42%). The other methods' errors in the energies were 11% in rev-vdW-DF2, 34% in vdW-DF2 and 55% in RPBE (4 cases). None of those adsorbates had Cl or Si. Against the RPA on its own structures, on Cu, Ru, Mo and TiN, r²SCAN+rVV10 bound molecules more strongly by 0.42 eV on average (44%, in 38 cases), and atoms and radicals by 0.45 eV (12%, in 17). rev-vdW-DF2 did so by 21% and 13%. In 70 random cases, two searches that were at least as thorough as this one differed by over 0.05 eV in five (by up to 1.2 eV, or about 50%), and in a sixth only one of them found a minimum with the molecule whole. So a lower structure is missed in a few per cent or more. In 25 cases, 1.3 to 2 times the area moved the energy by 0.02 eV on average (1%), and 0.19 at most. On ten metallic faces two more held layers moved CO's and O's energies by 0.06 eV on average (2%), and by 0.13 at most.", "adsorption_energy_eV": {"r²SCAN+rVV10": -0.85, "rev-vdW-DF2": -0.66, "vdW-DF2": -0.43}, "agreement": "The 3 functionals agree on the sign. They span 0.42 eV, or 49% of r²SCAN+rVV10's value.", "lower_product_from_another_start": {"about": "So in r²SCAN+rVV10 the whole adsorbate is at best metastable. The barrier to this wasn't calculated and may be high, and other products may lie lower.", "binding": "It is split into CH3Cl2Si (bonded to the surface's Ru) and Cl (bonded to the surface's Ru). Within the adsorbate 1 Si–Cl bond opened.", "energy_from_the_same_zero_eV": {"r²SCAN+rVV10": -3.14, "rev-vdW-DF2": -2.84, "vdW-DF2": -1.81}}, "log10_of_the_desorption_rate_per_s": {"about": "Only an estimate, which takes the binding energy for the barrier. Its prefactor of 1e16 per second is assumed, and could be off by two or three powers of ten. Each 0.1 eV of error in the energy is about another, and r²SCAN+rVV10 mostly binds too strongly, so the true rate is probably higher, and may lie outside the range. A reaction may come first.", "150 °C": {"r²SCAN+rVV10": 6, "range_over_the_functionals": [6, 11]}, "300 °C": {"r²SCAN+rVV10": 9, "range_over_the_functionals": [9, 12]}}, "in_r²SCAN+rVV10": {"geometry": {"about": "A bond here is a distance within 0.4 Å of the sum of two covalent radii, or 0.3 Å with H.", "binding": "2 of its Cl are each bonded to 1 Ru of the surface.", "bonds_to_the_surface": {"adsorbate Cl (which had bonds to 1 Si) to surface Ru": {"ang": [2.62, 2.62], "bond_index_ICOBI": [0.17, 0.17]}}, "height_of_its_lowest_Cl_over_the_outermost_Ru_ang": 2.64, "its_most_changed_bonds_free_and_adsorbed_ang": {"Si–Cl": [[2.04, 2.072], [2.04, 2.072], [2.039, 2.032]], "Si–C": [[1.838, 1.828]], "C–H": [[1.091, 1.098], [1.091, 1.092], [1.091, 1.092]]}, "largest_move_in_the_slab_but_for_H_ang": {"Ru": 0.05}, "shortest_distance_to_its_periodic_images_ang": 7.11}, "parts_of_the_energy_eV": {"straining_the_slab": 0.07, "straining_the_adsorbate": 0.03, "joining_the_two_in_those_shapes": -0.95}, "rVV10's_term_within_the_whole_eV": -0.54, "bader_charges_e": {"net_on_the_adsorbate's_atoms": -0.01, "at_its_closest_bonds_before_and_after": {"adsorbate Cl (which had bonds to 1 Si)": [-0.78, -0.76], "surface Ru": [-0.06, 0.01]}}, "dipole_of_the_free_adsorbate_debye": 1.95, "work_function_clean_and_covered_eV": [5.15, 4.16], "d_band_centre_of_the_clean_site_from_the_fermi_level_eV": {"Ru": -1.59}, "other_relaxed_structures": [{"binding": "3 of its Cl are each bonded to 1 Ru of the surface.", "closest_bonds": ["adsorbate Cl (which had bonds to 1 Si) to surface Ru, 2.67 Å", "adsorbate Cl (which had bonds to 1 Si) to surface Ru, 2.67 Å"], "energy_from_the_same_zero_eV": -0.84}], "structure": {"about": "In Å, from the slab's nearest atom, with z along the outward normal.", "cell_ang": [[10.788, 0.0, 0.0], [-5.394, 9.343, 0.0], [0.0, 0.0, 27.0]], "adsorbate": ["Si -0.13 1.51 3.56", "C 1.44 2.43 3.55", "H 1.31 3.38 4.07", "H 1.79 2.63 2.53", "H 2.21 1.84 4.07", "Cl -0.78 1.13 5.45", "Cl 0.01 -0.33 2.60", "Cl -1.65 2.54 2.60"], "nearest_atoms_of_the_slab": ["Ru 0.00 0.00 0.00", "Ru -1.36 2.37 0.00", "Ru 1.37 2.37 -0.05", "Ru 2.68 4.69 -0.05", "Ru 4.03 2.34 -0.05", "Ru -2.72 4.71 -0.05", "Ru 1.35 -2.34 -0.05", "Ru -4.08 2.35 -0.05", "Ru -1.37 -2.35 -0.05", "Ru 0.01 4.71 -0.05", "Ru 2.71 0.02 -0.05", "Ru -2.74 -0.01 -0.05"]}}, "as_the_other_functionals_relaxed_it": {"rev-vdW-DF2": {"lattice_longer_by_percent": 0.5, "bond_from_its_Cl_to_Ru_ang": 2.62}, "vdW-DF2": {"lattice_longer_by_percent": 3.6, "binding": "No atom of it is within bonding distance of the surface, and it has no ordinary hydrogen bond.", "distance_from_its_Cl_to_Ru_ang": 3.36}}, "orbital_levels_from_the_vacuum_eV": {"about": "An empty level within 1.2 eV of the vacuum is left out.", "r²SCAN+rVV10": {"free_adsorbate": {"highest_filled": -8.11}}}, "runs_below": "They are those on the slab with its adsorbate, and any that ran out of memory. The references' had like inputs, and are left out with their warnings. The first steps were stopped after six on purpose, which the DFT code can call a failure.", "run_times": ["relaxations with a learned potential, and not DFT (72 atoms): 21 s on one shared H100.", "search for poses with the learned potential PET-MAD-S 1.6.0 and D3 (72 atoms): 482 s on 16 vCPUs (AMD EPYC).", "r²SCAN+rVV10 first steps from several poses in the DFT code, 4 runs (72 atoms): 185 to 2,064 s each on 8 vCPUs (AMD EPYC, Intel Xeon).", "r²SCAN+rVV10 relaxation, 3 runs (72 atoms): 208 to 403 s each on 8 vCPUs (AMD EPYC, Intel Xeon).", "r²SCAN+rVV10 single point, 3 runs (72 atoms): 298 to 551 s each on 8 vCPUs (AMD EPYC).", "rev-vdW-DF2 relaxation, 2 runs (72 atoms): 157 to 189 s each on 8 vCPUs (AMD EPYC).", "rev-vdW-DF2 single point, 2 runs (72 atoms): 76 to 134 s each on 8 vCPUs (AMD EPYC).", "vdW-DF2 relaxation, 2 runs (72 atoms): 294 to 647 s each on 8 vCPUs (AMD EPYC).", "vdW-DF2 single point, 2 runs (72 atoms): 87 to 108 s each on 8 vCPUs (AMD EPYC)."]}